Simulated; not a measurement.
{"formula": "RaCr(AsO4)2", "space_group": "C2/m", "property": "refractive index and optical absorption", "method": {"name": "r²SCAN+U by independent particles, moved to HSE06's gap, without excitons, local fields, phonons or spin–orbit coupling", "program": "dft", "known_error": "We have no test on magnets, and in our tests on 54 other crystals with direct gaps over 1.2 eV, it missed the refractive index measured below the gap by 3% on average."}, "notes": ["The onsets share the error of HSE06's gap. In our tests on 44 magnetic insulators of 3d metals, HSE06 missed the measured gap, mostly an edge of absorption, by 0.7 eV on average, and was usually too wide.", "The remaining notes are on the crystal's structure and ground state.", "Nearly all the compounds of Ra from which the hull is built are copies of like elements' compounds, so a missing competing phase is likelier than usual.", "r²SCAN+U can choose the wrong magnetic order, or give one to a crystal that really has none."], "caution": "Some of these results are doubtful; see the notes after them.", "structure": {"cell": {"a": 8.129, "b": 5.399, "c": 8.012, "beta": 95.72}, "sites": [["Ra", "2a", 0, 0, 0], ["Cr", "2c", 0, 0, 0.5], ["As", "4i", 0.3761, 0, 0.693], ["O", "4i", 0.2278, 0, 0.5269], ["O", "4i", 0.3179, 0, 0.8862], ["O", "8j", 0.0041, 0.2449, 0.3234]], "relaxed_in": "r²SCAN+U (U = 1 eV on Cr)", "starting_structure": "a guess, made by putting other elements into another crystal's structure, with its cell estimated from like compounds, by learned potentials and a fit to DFT's volumes"}, "values": {"refractive_index_at_long_wavelengths": 1.93, "electronic_permittivity": 3.72, "refractive_index_at_589_nm": 2.03, "refractive_index_at_589_nm_by_polarisation": {"at 24° from c": 1.91, "at 25° from b": 1.95, "nearly perpendicular to the bc plane": 2.23}, "birefringence_at_long_wavelengths": 0.182, "birefringence_at_589_nm": 0.323, "abbe_number": null, "onset_of_direct_absorption_at_1_per_μm_eV": 2.46, "onset_above_band_gap_eV": 0.05, "onset_of_direct_absorption_at_10_per_μm_eV": 2.99, "direct_absorption_at_589_nm_per_μm": 0, "efficiency_of_an_ideal_solar_cell_0.5_μm_thick_by_direct_absorption_percent": 11.7}, "ground_state": {"method": "r²SCAN+U", "program": "dft", "energy_above_hull_meV_per_atom": 22, "magnetic_order": "antiferromagnetic"}, "notes_on_the_results": {"notes": ["Every transition is moved up by 1.65 eV, which makes the least direct gap 2.44 eV, as in HSE06. The band gap in HSE06 is 2.41 eV, and without phonons nothing is absorbed between the two.", "The transition across r²SCAN+U's least direct gap is forbidden or nearly so: its Kane energy 2|p|²/m is under 0.01 eV. No transition at that point up to 3.0 eV higher has a mean Kane energy of 1 eV.", "Some polarisation reaches 1 per μm at 2.44 eV, and at 3.13 eV all of them do, a spread of 0.69 eV. The first polarisation lies at 28° from a and the last at 13° from c, 86° apart.", "Up to 9 eV, the mean ε₂, smoothed by 0.1 eV, has peaks of 2.0 at 3.2 eV, 2.6 at 6.3 eV and 2.9 at 7.3 eV.", "The mean index rises by 0.1219 from 656 to 486 nm, for an Abbe number of 8.5, which doesn't count, since the crystal absorbs at or near those wavelengths.", "Sunlight (AM1.5G) offers 7.4 mA/cm² above the band gap of 2.41 eV, of which a film 500 nm thick on a mirror, with no reflection at its front, absorbs 6.1. With only the radiative loss of a perfect absorber with that gap, a film's efficiency would be 11.7%. That is as uncertain as the absorption near the edge.", "The shift exceeds the gap that it corrects, so the strength of the absorption near the edge is uncertain. Where that absorption is strong, the index is uncertain too, even at long wavelengths. In a magnet one shift for all transitions is crude, and those within an ion's own shell, which colour many such crystals, are missing. Its magnetic order, with its orbitals, has less symmetry than the given structure, and so adds to any difference between polarisations. Domains, or warmth, would average that part out.", "The remaining notes are on the crystal's structure and ground state.", "In our tests on oxides of tetravalent or pentavalent Cr, so narrow a gap in r²SCAN with a U was typically a quarter of HSE06's. So it may be several times too narrow, though the only one that we could set against measurement was too wide."]}, "run_times": {"this_property": ["HSE06 single point (24 atoms, 16 k-points, spin-polarised): 1.9 min on 16 vCPUs (Intel Xeon).", "r²SCAN+U single point with independent-particle optics, 2 runs (24 atoms, 120 k-points, spin-polarised): 2.9 min (1 k-point for the optics, 52 empty bands) and 46 min (94 empty bands, k·p interpolation between the k-points) on 16 vCPUs (Intel Xeon).", "Together these used 13 vCPU-hours."]}}